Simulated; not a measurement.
{"formula": "TiAl", "space_group": "Pnma", "property": "Bader charges", "method": {"name": "r²SCAN, with Bader's analysis of the density", "program": "our DFT code", "known_error": "In our tests on over 100 crystals, our DFT code's and VASP's mean charges of an element differed by 0.01 e in the median, and by about 0.3 e at most, in perchlorates, where our DFT code's match a calculation with all the electrons."}, "notes": ["A Bader charge is not an oxidation state: in a salt it's usually smaller, and in an alloy it also counts how the atoms share the space.", "Our own script averages the atoms' charges, and gives any maximum of the density on a bond between two like atoms of a non-metal or metalloid to those atoms.", "Electrons between the atoms, as in an electride, count as an atom's unless the density has a maximum there."], "caution": "The crystal's structure or ground state is in some doubt; see the notes after the results.", "values": {"mean_charges_e": {"Ti": 0.82, "Al": -0.82}, "mean_basin_volumes_Å3": {"Ti": 12.9, "Al": 19.3}}, "structure": {"cell": {"a": 5.245, "b": 4.499, "c": 5.462}, "sites": [["Ti", "4c", 0.1168, 0.25, 0.1248], ["Al", "4c", 0.0863, 0.25, 0.6263]], "relaxed_in": "r²SCAN", "starting_structure": "a calculated one from the Open Quantum Materials Database"}, "ground_state": {"method": "r²SCAN", "program": "our DFT code", "energy_above_hull_meV_per_atom": 23, "magnetic_order": "antiferromagnetic", "kind_of_order_is_decided_in_this_method": false}, "notes_on_the_results": {"notes": ["The remaining notes are on the crystal's structure and ground state.", "The crystal lies 23 meV per atom above another structure of this formula, one from the Materials Project in space group P4/mmm.", "The magnetic order is undecided, since the lowest states are too close to rank with confidence. Only some starts reach its moments, and DFT often gives such a metal moments that the real one lacks, so this one's may not be real."]}, "run_times": {"this_property": ["Our DFT code, r²SCAN single point with Bader charges (8 atoms, 672 k-points, spin-polarised): 31 s on 16 vCPUs (AMD EPYC)."]}}